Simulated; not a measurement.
{"formula": "BaSr3Pt", "space_group": "I4mm", "property": "electric field gradients and quadrupole couplings", "method": {"name": "r²SCAN+rVV10", "program": "dft", "known_error": "These runs use's own PAW data, which differ from the ground state's."}, "notes": ["The gradients are for atoms at rest. Vzz is the tensor's principal value of largest size. A coupling is the size of eQVzz/h, for the isotope's tabulated quadrupole moment Q (Stone, IAEA, INDC(NDS)-0833, 2021). A site's number counts its element's sites in the structure's order.", "Spin–orbit coupling is left out, which can move the gradients at and beside Pt. In our tests it moved some heavy elements' by next to nothing, and Bi's in Bi₂Se₃ by over half.", "We haven't compared a gradient at Pt with measurement, so the known error doesn't cover it."], "caution": "Some of these results are doubtful; see the notes after them.", "values": {"sites": {"Ba": {"Vzz_1e21_V_per_m2": -2.8, "asymmetry": 0.0, "isotope": "137Ba", "quadrupole_coupling_size_MHz": 16.0, "highest_NQR_line_MHz": 7.99}, "Sr1": {"Vzz_1e21_V_per_m2": -4.34, "asymmetry": 0.0, "isotope": "87Sr", "quadrupole_coupling_size_MHz": 32.0, "highest_NQR_line_MHz": 5.34}, "Sr2": {"Vzz_1e21_V_per_m2": -8.25, "asymmetry": 0.09, "isotope": "87Sr", "quadrupole_coupling_size_MHz": 60.9, "highest_NQR_line_MHz": 10.1}, "Pt": {"Vzz_1e21_V_per_m2": 7.81, "asymmetry": 0.0, "Vzz_axis": "along c (along its bonds to Ba and Sr)"}}}, "structure": {"cell": {"a": 6.053, "c": 12.645}, "sites": [["Ba", "2a", 0, 0, 0], ["Sr", "2a", 0, 0, 0.4727], ["Sr", "4b", 0, 0.5, 0.2366], ["Pt", "2a", 0, 0, 0.239]], "relaxed_in": "r²SCAN+rVV10", "starting_structure": "a calculated one from the Open Quantum Materials Database"}, "ground_state": {"method": "r²SCAN+rVV10", "program": "dft", "energy_above_hull_meV_per_atom": 0, "magnetic_order": null}, "notes_on_the_results": {"notes": ["By Löwdin's projections in the DFT code, Pt's d orbitals hold 9.17 electrons, and dxy + dx²−y² − (dxz + dyz)/2 − dz² is +0.03, with z along the axis of Vzz. These counts move charge from anions to cations, so they compare only between sites with like neighbours, and to about 0.03 electron. A positive imbalance makes Vzz more positive, but uneven p orbitals, which aren't counted, often outweigh it.", "The gradient at Pt is what is left of large parts that cancel.", "At Ba, Sr1 and Sr2, a coarser mesh of k-points may change the gradient by up to a quarter, or by 0.04 × 10²¹ V/m² where it is small."]}, "run_times": {"this_property": ["r²SCAN+rVV10 single point with electric field gradients (5 atoms, 2,025 k-points): 75 s on 4 vCPUs (Intel Xeon).", "r²SCAN+rVV10 single point with electric field gradients on a coarser k-mesh as a check (5 atoms, 864 k-points): 50 s on 4 vCPUs (Intel Xeon).", "r²SCAN+rVV10 single point (5 atoms, 392 k-points): 28 s on 4 vCPUs (AMD EPYC).", "Together these used 10 vCPU-minutes."]}}